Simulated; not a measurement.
{"case": "Se in place of As at the interface of TiN(001) on In₀.₅Ga₀.₅As(001)", "method": "The results below are calculated by density functional theory, and not measured. Each follows the name of its functional. The learned potential PET-MAD relaxed 76 starting structures. From its lowest, undistorted sites and displacements of the best, r²SCAN in our DFT code (PAW, 500 eV, Gaussian smearing of 0.1 eV) relaxed 17 to 0.02 eV/Å on a shifted 3×3 k-mesh, and gave the listed sites' values on 5×5. The slab has a dipole correction. Its two ends are held, at the distance that PET-MAD's relaxation or else the clean cell gave, unless r²SCAN's stress across it was over 0.3 GPa and so reset that. HSE06, also in our DFT code, ran on the whole cell at r²SCAN's structures. Its value is its difference from r²SCAN on 2×2, added to r²SCAN's. Taking that on 2×2 with another shift instead moves the energies and shifts that are given by up to 0.12 eV. For 3 of HSE06's sites our DFT code warned that a state with a gap or unpaired electrons might lie lower, which wasn't pursued. Band edges are the bulk crystal's in the same functional, placed in the cell by the potential at its atoms. For the lower density, only each region's lowest site, and any undistorted rival of a distorted one, were relaxed again by r²SCAN in a wider cell, with spin where they had it and values on 3×3. The meshes leave a change of under about 0.03 eV between the densities unresolved. A site has spin only where a moment is given. Nothing has spin–orbit coupling.", "check_against_measurements": "Too few measurements were found to check this method on compounds: r²SCAN missed 5 measured shifts of the barrier, all but one by hydrogen at an unknown density, by 0.06 eV (root mean square), against 0.14 eV for guessing no change. At contacts on Si and Ge the same method failed its checks of both segregation energies and shifts. No measurement tested a segregation or partition energy at a contact on a compound, which site is lowest, the barriers themselves, or any value in HSE06 or at the lower density.", "numerical_checks": "In 24 cases at contacts, r²SCAN single points in VASP came within 0.08 eV of our DFT code's for one segregation energy each and any shift, and a finer k-mesh moved those by up to 0.04 eV. A longer search found no lower site for that energy but for a form of Se in Si that only a dense sheet can take. A slab thinner by a fifth moved four dopants' energies at one contact by up to 0.07 eV from the semiconductor's interior and 0.13 eV from the metal's.", "limits": "This is one ordered interface at 0 K, with one dopant atom in each cell. It has no steps, dislocations, vacancies, clusters or second phases, which can dominate a real sample, and nothing tests whether so much of the dopant would dissolve.", "interface": "Calculated figures here are r²SCAN's, unless another method is named. TiN (rock salt, space group Fm-3m, with a = 4.23 Å before straining) is laid with its (001) face on In₀.₅Ga₀.₅As(001), and its [0 1 0] direction along the semiconductor's [1 1 0]. The semiconductor has r²SCAN's own lattice, and the contact is strained to fit it, by −1.5% both along that direction and across it, with a shear strain of 0.4%. That leaves it under a mean compression of 7.6 GPa, which a relaxed film lacks. That stress raises a dopant's energy inside the contact by about 0.24 eV for each 5 Å³ that it adds, and does the opposite for one that shrinks the crystal. This orientation was picked because it fits a small cell, and needn't be the one in which a real film grows. The InGaAs is an ordered stand-in for the random alloy, with In and Ga in alternate (010) planes, so that every As has two of each. The In₀.₅Ga₀.₅As ends in a plane of 4 As, with 2 bonds between those atoms. The next plane has 8 Ti and 8 N, and the one over it 8 Ti and 8 N. The bonds from the semiconductor to the contact, up to 1.2 times the sum of the covalent radii, are 4 As–Ti of 2.78 to 2.81 Å. The slab has 29 Å of the semiconductor under 15 Å of the contact. The contact's far face is held on the strained crystal's sites, and is bare. Hydrogen closes 6 of the 8 bonds of the semiconductor's far face, and lone pairs fill the rest. In r²SCAN the Fermi level lies 0.24 eV inside the bulk's conduction band. The bands stay nearly flat in this thin slab, while in a thick crystal electrons would fill that band and bend it. The learned potential PET-MAD searched over where each crystal ends and how the two lie, and r²SCAN relaxed 3 of its lowest structures. The lowest of those was taken, with chemical potentials in the middle of their range. Short anneals with that potential then found no lower arrangement of the same atoms. The search may have missed a lower structure, and kept only abrupt ones, so any mixing or further reaction of the two crystals is left out. The structure wasn't compared with a measured one.", "definitions": "The segregation energy is that of the cell with Se on the lowest site found at the interface, less that with it on the lowest found in one side's interior, both in place of As. It is negative where the dopant prefers the interface, which reaches from about 4.7 Å under the boundary to 4.5 Å over it. The boundary is the height at which In₀.₅Ga₀.₅As, below, meets TiN. The energies in sites count from that lowest site at the interface. Every cell is neutral and has one dopant, so in an interior too the dopants form a sheet. Its carriers can pass to the other side, 1 to 2 nm away, so that reference isn't a bulk crystal's at a set Fermi level. The shift is the doped cell's barrier for electrons less the clean cell's, from the electrostatic potential at the deep atoms of each side, so that it includes any band bending in the first 1 to 2 nm. The barrier for holes changes by as much the other way. A barrier lies between the Fermi level and a band edge of bulk In₀.₅Ga₀.₅As, and is negative where the Fermi level is in that band. It wasn't tried in place of Ga, In, Ti or N or as an interstitial, where it may lie lower.", "warnings": ["HSE06 had a coarse k-mesh here, on which other contacts' shifts were up to about 0.1 eV off.", "Some of these results are doubtful; see the notes after them."], "dopant_density_in_1e14_per_cm2": 1.44, "segregation_energy_eV": {"from the interior of In₀.₅Ga₀.₅As": {"r2SCAN": -1.16, "HSE06": -1.21}}, "electron_barrier_shift_eV": {"r2SCAN": 0.19, "HSE06": 0.23}, "lowest_site_at_the_interface": {"relaxed_in": "r2SCAN", "place": "the first atomic layer of In₀.₅Ga₀.₅As", "sort": "in place of As", "height_over_the_boundary_A": -1.4, "neighbours": "1 Ga at 2.48 Å, 1 Ti at 2.63 Å and 1 In at 2.65 Å", "replaces_atom": 78, "moved_off_that_site_A": 1.0, "largest_move_of_another_atom_A": 0.8}, "barriers_eV": {"r2SCAN": {"clean": {"for electrons": -0.29, "for holes": 0.58}, "doped": {"for electrons": -0.1, "for holes": 0.39}}, "HSE06": {"clean": {"for electrons": -0.26, "for holes": 0.89}, "doped": {"for electrons": -0.03, "for holes": 0.66}}}, "at_a_lower_density_in_r2SCAN": {"dopant_density_in_1e14_per_cm2": 0.72, "segregation_energy_eV": {"from the interior of In₀.₅Ga₀.₅As": -1.07}, "electron_barrier_shift_eV": 0.17, "neighbours_at_the_interface": "1 Ga at 2.47 Å, 1 In at 2.65 Å and 1 Ti at 2.67 Å"}, "sites": [{"relaxed_in": "r2SCAN", "place": "the interior of In₀.₅Ga₀.₅As", "sort": "in place of As", "height_over_the_boundary_A": -16.0, "neighbours": "2 Ga at 2.59 to 2.60 Å and 2 In at 2.71 Å", "replaces_atom": 40, "counts_as_the_interface": false, "energy_eV": {"r2SCAN": 1.16, "HSE06": 1.21}, "raises_the_upper_ends_levels_against_the_lowers_by_eV": {"r2SCAN": 0.56}}, {"relaxed_in": "r2SCAN", "place": "the seventh atomic layer of In₀.₅Ga₀.₅As", "sort": "in place of As", "height_over_the_boundary_A": -10.2, "neighbours": "2 Ga at 2.58 to 2.60 Å and 2 In at 2.71 to 2.72 Å", "replaces_atom": 48, "counts_as_the_interface": false, "energy_eV": {"r2SCAN": 1.05}, "raises_the_upper_ends_levels_against_the_lowers_by_eV": {"r2SCAN": 0.45}}, {"relaxed_in": "r2SCAN", "place": "the third atomic layer of In₀.₅Ga₀.₅As", "sort": "in place of As", "height_over_the_boundary_A": -4.5, "neighbours": "2 Ga at 2.52 to 2.57 Å and 2 In at 2.68 to 2.76 Å", "replaces_atom": 74, "counts_as_the_interface": true, "energy_eV": {"r2SCAN": 0.73, "HSE06": 0.76}, "electron_barrier_shift_eV": {"r2SCAN": -0.32, "HSE06": -0.35}}, {"relaxed_in": "r2SCAN", "place": "the third atomic layer of In₀.₅Ga₀.₅As", "sort": "in place of As", "height_over_the_boundary_A": -4.0, "neighbours": "2 Ga at 2.63 to 2.70 Å and 2 In at 2.75 to 2.76 Å", "replaces_atom": 76, "counts_as_the_interface": true, "energy_eV": {"r2SCAN": 1.02}, "electron_barrier_shift_eV": {"r2SCAN": -0.26}}, {"relaxed_in": "r2SCAN", "place": "the first atomic layer of In₀.₅Ga₀.₅As", "sort": "in place of As", "height_over_the_boundary_A": -1.4, "neighbours": "1 Ga at 2.48 Å, 1 Ti at 2.64 Å and 1 In at 2.65 Å", "replaces_atom": 88, "moved_off_that_site_A": 0.8, "largest_move_of_another_atom_A": 0.6, "counts_as_the_interface": true, "energy_eV": {"r2SCAN": 0.33}, "electron_barrier_shift_eV": {"r2SCAN": 0.14}}, {"relaxed_in": "r2SCAN", "place": "the first atomic layer of In₀.₅Ga₀.₅As", "sort": "in place of As", "height_over_the_boundary_A": -1.4, "neighbours": "1 Ga at 2.48 Å, 1 Ti at 2.63 Å and 1 In at 2.65 Å", "replaces_atom": 78, "moved_off_that_site_A": 1.0, "largest_move_of_another_atom_A": 0.8, "counts_as_the_interface": true, "energy_eV": {"r2SCAN": 0.0, "HSE06": 0.0}, "electron_barrier_shift_eV": {"r2SCAN": 0.19, "HSE06": 0.23}}], "change_in_an_electrons_potential_energy": {"about": "In r²SCAN, with the dopant on that lowest site: the median over the other atoms in slices of 4 Å, against the deep atoms of In₀.₅Ga₀.₅As.", "height_over_the_boundary_A": [-30, -26, -22, -18, -14, -10, -6, -3, 2, 7, 10, 13, 16], "eV": [0.0, 0.0, 0.0, 0.0, 0.0, 0.0, -0.01, 0.01, -0.2, -0.2, -0.19, -0.2, -0.19]}, "structures": {"about": "Cartesian positions in Å, both relaxed in r²SCAN. The doped one has the lowest site at the interface, and began from PET-MAD's relaxed structure. Atoms count from 1.", "cell": [[5.8729, 5.9222, 0.0], [-5.8729, 5.9222, 0.0], [0.0, 0.0, 65.7324]], "boundary_z": 40.46, "held_atoms": [1, 2, 3, 5, 15, 16, 17, 19, 29, 30, 31, 32, 33, 34, 145, 146, 147, 148, 155, 156, 157, 158, 165, 166, 167, 168, 175, 176, 177, 178, 185, 186, 187, 188, 195, 196, 197, 198, 205, 206, 207, 208, 215, 216, 217, 218], "clean": ["As -1.790 4.450 9.630", "As -4.232 7.402 10.061", "Ga 3.041 5.800 11.385", "As 1.421 4.546 12.761", "In -0.166 3.129 11.199", "As -1.401 7.288 12.746", "Ga -5.851 5.936 14.253", "As 4.384 4.557 15.666", "In -2.946 8.852 14.189", "As 1.488 7.284 15.711", "Ga -2.927 5.911 17.165", "As -4.407 4.554 18.622", "In -0.008 8.893 17.142", "As 4.415 7.282 18.626", "As 4.080 4.446 9.630", "As 1.642 7.404 10.060", "Ga -2.832 5.800 11.387", "As -4.452 4.545 12.762", "In -0.167 9.051 11.200", "As 4.471 7.288 12.744", "Ga 0.023 5.935 14.254", "As -1.487 4.555 15.666", "In 2.928 8.851 14.189", "As -4.387 7.285 15.711", "Ga 2.946 5.911 17.170", "As 1.465 4.554 18.628", "In -0.009 2.971 17.146", "As -1.458 7.282 18.620", "H -0.756 5.536 9.392", "H -3.301 8.143 9.139", "H -4.896 6.559 9.008", "H 5.113 5.532 9.387", "H 2.575 8.150 9.145", "H 0.983 6.566 9.000", "Ga 0.003 5.923 20.096", "As -1.471 4.559 21.559", "In 2.936 8.878 20.089", "As -4.396 7.278 21.566", "Ga 2.941 5.917 23.021", "As 1.473 4.555 24.486", "In 0.002 2.959 23.020", "As -1.463 7.281 24.512", "Ga 5.866 5.928 25.967", "As 4.393 4.570 27.439", "In 2.932 2.965 25.968", "As 1.487 7.266 27.439", "Ga -2.932 5.918 28.858", "As -4.389 4.551 30.315", "In 0.004 8.880 28.866", "As 4.413 7.277 30.432", "Ga -0.048 5.965 31.835", "In -2.965 2.989 31.849", "Ga -5.865 5.919 20.096", "As 4.409 4.552 21.557", "In -2.934 8.874 20.089", "As 1.469 7.284 21.564", "Ga -2.932 5.917 23.042", "As -4.403 4.555 24.512", "In 0.002 8.881 23.038", "As 4.407 7.281 24.485", "Ga 0.015 5.910 25.967", "As -1.447 4.540 27.433", "In 2.948 8.870 25.968", "As -4.418 7.296 27.434", "Ga 2.940 5.918 28.947", "As 1.468 4.559 30.432", "In 0.004 2.957 28.948", "As -1.476 7.286 30.315", "Ga -5.816 5.872 31.835", "In -2.899 8.848 31.849", "As -1.523 4.620 33.316", "As -4.341 7.217 33.316", "Ga 2.941 5.919 34.579", "As 1.567 4.490 35.988", "In 0.004 2.958 34.610", "As -1.420 7.214 36.494", "Ga -0.234 0.237 37.658", "As 3.912 5.074 39.121", "In 2.867 3.040 37.737", "As 1.971 6.764 39.122", "As -1.385 10.414 33.303", "As 1.393 7.345 33.304", "Ga -2.932 5.919 34.936", "As -4.444 4.623 36.494", "In 0.004 8.880 34.971", "As 4.315 7.348 35.988", "Ga 0.244 5.679 37.658", "As -0.820 3.924 39.094", "In 3.015 8.798 37.737", "As 0.830 1.992 39.094", "Ti -1.435 4.424 41.794", "N 2.943 5.920 41.914", "Ti -2.934 2.962 43.940", "N 1.474 4.440 43.949", "Ti 1.471 7.404 46.086", "N 0.006 2.959 46.102", "Ti -1.462 1.480 41.945", "N -2.934 8.885 41.802", "Ti 2.943 5.920 43.961", "N -4.397 7.400 43.930", "Ti 1.475 4.439 46.045", "N -5.866 5.920 46.092", "Ti 1.447 1.494 41.794", "N 0.006 8.881 41.759", "Ti -5.861 5.915 43.945", "N -1.463 7.402 43.918", "Ti -1.458 10.358 46.086", "N -2.930 5.920 46.082", "Ti -4.394 4.434 41.916", "N 0.006 5.920 41.825", "Ti 0.006 8.881 43.929", "N -1.463 4.441 43.930", "Ti -1.463 7.401 46.025", "N -2.930 2.959 46.090", "Ti 1.490 7.372 41.794", "N 0.006 2.959 41.908", "Ti 0.001 5.925 43.945", "N -1.462 1.478 43.949", "Ti -1.466 4.443 46.083", "N 2.943 5.920 46.103", "Ti 1.475 4.439 41.945", "N -5.866 5.920 41.825", "Ti 0.006 2.959 43.960", "N -1.460 10.361 43.933", "Ti -1.462 1.479 46.045", "N -2.930 8.881 46.090", "Ti 4.395 4.468 41.793", "N -2.930 5.920 41.757", "Ti -2.927 8.879 43.940", "N -4.397 4.439 43.918", "Ti -4.395 7.397 46.083", "N 0.006 8.881 46.082", "Ti -1.466 7.406 41.916", "N -2.927 2.955 41.802", "Ti -2.930 5.920 43.928", "N 1.473 7.402 43.933", "Ti -4.398 4.439 46.025", "N 0.006 5.921 46.092", "Ti 0.006 5.920 48.234", "N -1.462 1.479 48.194", "Ti -1.462 4.440 50.305", "N 2.943 5.920 50.356", "Ti -2.930 2.959 52.462", "N 1.475 4.440 52.470", "Ti 1.475 7.401 54.603", "N 0.007 2.959 54.603", "Ti 0.006 5.920 56.732", "N -1.462 1.478 56.732", "Ti 0.006 2.959 48.236", "N -1.461 10.361 48.196", "Ti -1.462 1.479 50.330", "N -2.930 8.881 50.353", "Ti 2.943 5.920 52.465", "N -4.398 7.401 52.465", "Ti 1.475 4.440 54.603", "N -5.866 5.920 54.603", "Ti 0.006 2.959 56.732", "N -1.462 10.362 56.732", "Ti -2.930 8.881 48.235", "N -4.398 4.440 48.183", "Ti -4.398 7.401 50.305", "N 0.007 8.881 50.352", "Ti -5.866 5.920 52.463", "N -1.462 7.401 52.470", "Ti -1.462 10.362 54.603", "N -2.930 5.920 54.603", "Ti -2.930 8.881 56.732", "N -4.398 4.439 56.732", "Ti -2.930 5.920 48.234", "N 1.474 7.402 48.197", "Ti -4.398 4.440 50.329", "N 0.006 5.920 50.353", "Ti 0.007 8.881 52.462", "N -1.462 4.440 52.465", "Ti -1.462 7.401 54.603", "N -2.930 2.959 54.603", "Ti -2.930 5.920 56.732", "N 1.475 7.401 56.732", "Ti -2.930 2.959 48.235", "N 1.475 4.440 48.194", "Ti 1.474 7.401 50.305", "N 0.007 2.959 50.356", "Ti 0.006 5.920 52.463", "N -1.462 1.479 52.470", "Ti -1.462 4.440 54.603", "N 2.943 5.920 54.603", "Ti -2.930 2.959 56.732", "N 1.475 4.439 56.732", "Ti 2.943 5.920 48.236", "N -4.397 7.400 48.196", "Ti 1.475 4.440 50.330", "N -5.866 5.920 50.353", "Ti 0.007 2.959 52.464", "N -1.461 10.362 52.465", "Ti -1.462 1.479 54.603", "N -2.930 8.881 54.603", "Ti 2.943 5.920 56.732", "N -4.398 7.400 56.732", "Ti -5.866 5.920 48.234", "N -1.462 7.401 48.183", "Ti -1.461 10.362 50.304", "N -2.930 5.920 50.352", "Ti -2.930 8.881 52.462", "N -4.398 4.440 52.470", "Ti -4.398 7.401 54.603", "N 0.007 8.881 54.603", "Ti -5.866 5.920 56.732", "N -1.462 7.401 56.732", "Ti 0.006 8.881 48.234", "N -1.463 4.440 48.196", "Ti -1.462 7.401 50.330", "N -2.930 2.959 50.353", "Ti -2.930 5.920 52.462", "N 1.475 7.401 52.465", "Ti -4.398 4.440 54.603", "N 0.007 5.920 54.603", "Ti 0.006 8.881 56.732", "N -1.462 4.439 56.732"], "doped": ["As -1.790 4.450 9.646", "As -4.232 7.402 10.076", "Ga 3.041 5.800 11.401", "As 1.421 4.546 12.777", "In -0.166 3.129 11.215", "As -1.403 7.289 12.762", "Ga -5.853 5.935 14.269", "As 4.381 4.556 15.682", "In -2.948 8.851 14.205", "As 1.484 7.284 15.727", "Ga -2.931 5.910 17.182", "As -4.412 4.554 18.639", "In -0.013 8.892 17.159", "As 4.410 7.282 18.641", "As 4.080 4.446 9.645", "As 1.642 7.404 10.075", "Ga -2.832 5.800 11.403", "As -4.453 4.546 12.777", "In -0.167 9.051 11.215", "As 4.470 7.288 12.760", "Ga 0.020 5.934 14.269", "As -1.491 4.555 15.681", "In 2.925 8.851 14.205", "As -4.390 7.285 15.726", "Ga 2.942 5.911 17.185", "As 1.460 4.554 18.642", "In -0.013 2.970 17.161", "As -1.463 7.282 18.637", "H -0.756 5.536 9.408", "H -3.301 8.143 9.155", "H -4.896 6.559 9.023", "H 5.113 5.532 9.402", "H 2.575 8.150 9.161", "H 0.983 6.566 9.015", "Ga -0.002 5.920 20.112", "As -1.476 4.556 21.574", "In 2.930 8.875 20.105", "As -4.406 7.279 21.580", "Ga 2.933 5.915 23.041", "As 1.463 4.554 24.508", "In -0.007 2.957 23.041", "As -1.474 7.279 24.521", "Ga 5.861 5.921 25.983", "As 4.391 4.559 27.453", "In 2.925 2.958 25.984", "As 1.465 7.274 27.451", "Ga -2.944 5.916 28.891", "As -4.402 4.553 30.358", "In -0.009 8.876 28.907", "As 4.389 7.272 30.417", "Ga -0.037 5.941 31.854", "In -2.963 2.970 31.864", "Ga -5.872 5.918 20.112", "As 4.400 4.552 21.573", "In -2.941 8.873 20.105", "As 1.464 7.282 21.580", "Ga -2.941 5.916 23.051", "As -4.411 4.555 24.521", "In -0.007 8.879 23.050", "As 4.398 7.279 24.508", "Ga -0.001 5.911 25.981", "As -1.464 4.544 27.450", "In 2.934 8.873 25.983", "As -4.424 7.289 27.452", "Ga 2.926 5.917 28.932", "As 1.462 4.564 30.419", "In -0.009 2.956 28.952", "As -1.489 7.278 30.360", "Ga -5.859 5.891 31.846", "In -2.931 8.863 31.861", "As -1.489 4.569 33.328", "As -4.415 7.267 33.317", "Ga 2.930 5.915 34.625", "As 1.557 4.556 36.121", "In -0.014 2.953 34.772", "As -1.503 7.181 36.379", "Ga -0.108 0.173 37.654", "Se 4.560 4.490 39.115", "In 2.881 2.975 37.727", "As 1.297 7.295 39.151", "As -1.413 10.420 33.323", "As 1.394 7.334 33.328", "Ga -2.956 5.925 34.806", "As -4.377 4.641 36.387", "In -0.010 8.881 34.974", "As 4.274 7.292 36.128", "Ga 0.109 5.757 37.703", "As -0.857 3.905 39.115", "In 2.918 8.811 37.795", "As 0.822 1.995 39.124", "Ti -1.432 4.420 41.786", "N 2.950 5.918 41.864", "Ti -2.944 2.945 43.945", "N 1.479 4.441 43.934", "Ti 1.475 7.401 46.121", "N 0.008 2.959 46.099", "Ti -1.471 1.467 41.933", "N -2.923 8.888 41.792", "Ti 2.936 5.929 43.952", "N -4.394 7.400 43.927", "Ti 1.478 4.439 46.032", "N -5.865 5.919 46.094", "Ti 1.451 1.494 41.803", "N 0.006 8.888 41.870", "Ti -5.870 5.910 43.946", "N -1.462 7.400 43.918", "Ti -1.459 10.361 46.091", "N -2.928 5.920 46.083", "Ti -4.390 4.441 41.921", "N 0.015 5.922 41.837", "Ti 0.017 8.872 43.945", "N -1.462 4.440 43.924", "Ti -1.463 7.401 46.022", "N -2.930 2.958 46.090", "Ti 1.460 7.390 41.602", "N 0.008 2.961 41.911", "Ti 0.020 5.936 43.948", "N -1.461 1.477 43.936", "Ti -1.462 4.442 46.079", "N 2.944 5.921 46.093", "Ti 1.495 4.447 41.930", "N -5.865 5.918 41.825", "Ti 0.003 2.966 43.954", "N -1.460 10.362 43.925", "Ti -1.460 1.478 46.032", "N -2.928 8.882 46.091", "Ti 4.425 4.448 41.746", "N -2.924 5.916 41.755", "Ti -2.917 8.888 43.941", "N -4.393 4.440 43.921", "Ti -4.394 7.398 46.068", "N 0.009 8.880 46.088", "Ti -1.468 7.403 41.913", "N -2.937 2.946 41.806", "Ti -2.921 5.916 43.930", "N 1.478 7.401 43.947", "Ti -4.395 4.441 46.022", "N 0.009 5.922 46.092", "Ti 0.005 5.918 48.229", "N -1.461 1.478 48.191", "Ti -1.461 4.440 50.308", "N 2.944 5.920 50.352", "Ti -2.930 2.959 52.461", "N 1.475 4.439 52.473", "Ti 1.475 7.401 54.603", "N 0.007 2.959 54.603", "Ti 0.006 5.920 56.732", "N -1.462 1.478 56.732", "Ti 0.009 2.958 48.232", "N -1.461 10.362 48.201", "Ti -1.460 1.479 50.336", "N -2.929 8.881 50.349", "Ti 2.943 5.921 52.466", "N -4.398 7.401 52.466", "Ti 1.475 4.440 54.603", "N -5.866 5.920 54.603", "Ti 0.006 2.959 56.732", "N -1.462 10.362 56.732", "Ti -2.930 8.879 48.235", "N -4.397 4.439 48.186", "Ti -4.397 7.401 50.312", "N 0.007 8.881 50.351", "Ti -5.867 5.919 52.457", "N -1.462 7.401 52.473", "Ti -1.462 10.362 54.603", "N -2.930 5.920 54.603", "Ti -2.930 8.881 56.732", "N -4.398 4.439 56.732", "Ti -2.930 5.921 48.233", "N 1.476 7.401 48.213", "Ti -4.396 4.441 50.336", "N 0.007 5.920 50.350", "Ti 0.007 8.881 52.467", "N -1.461 4.440 52.466", "Ti -1.462 7.401 54.603", "N -2.930 2.959 54.603", "Ti -2.930 5.920 56.732", "N 1.475 7.401 56.732", "Ti -2.926 2.962 48.231", "N 1.476 4.441 48.191", "Ti 1.476 7.401 50.306", "N 0.007 2.959 50.353", "Ti 0.007 5.921 52.462", "N -1.461 1.479 52.473", "Ti -1.462 4.440 54.603", "N 2.943 5.920 54.603", "Ti -2.930 2.959 56.732", "N 1.475 4.439 56.732", "Ti 2.946 5.918 48.225", "N -4.396 7.400 48.195", "Ti 1.475 4.438 50.337", "N -5.865 5.920 50.349", "Ti 0.006 2.960 52.463", "N -1.461 10.362 52.466", "Ti -1.462 1.479 54.603", "N -2.930 8.881 54.603", "Ti 2.943 5.920 56.732", "N -4.398 7.400 56.732", "Ti -5.863 5.922 48.234", "N -1.460 7.401 48.187", "Ti -1.461 10.362 50.310", "N -2.929 5.920 50.350", "Ti -2.929 8.882 52.456", "N -4.398 4.440 52.473", "Ti -4.398 7.401 54.603", "N 0.007 8.881 54.603", "Ti -5.866 5.920 56.732", "N -1.462 7.401 56.732", "Ti 0.006 8.883 48.222", "N -1.461 4.440 48.197", "Ti -1.463 7.401 50.336", "N -2.929 2.959 50.351", "Ti -2.929 5.920 52.460", "N 1.475 7.401 52.465", "Ti -4.398 4.440 54.603", "N 0.007 5.920 54.603", "Ti 0.006 8.881 56.732", "N -1.462 4.439 56.732"]}, "notes_on_the_results": {"warnings": ["In r²SCAN the Fermi level of the clean and doped cells lies at or past a band edge of In₀.₅Ga₀.₅As. Carriers then limit the shift, which depends on the method's gap and the slab's thickness.", "In HSE06 the Fermi level of the clean and doped cells lies at or past a band edge of In₀.₅Ga₀.₅As. Carriers then limit the shift, which depends on the method's gap and the slab's thickness.", "In r²SCAN a site about halfway to the interior of In₀.₅Ga₀.₅As differs from the like site there by −0.11 eV, so that reference depends on its depth or its neighbours."]}, "run_times": ["r²SCAN relaxation in our DFT code, 20 runs (218 atoms): 448 to 991 s each on 32 vCPUs (AMD EPYC).", "search of the dopant's sites with the learned potential PET-MAD (218 atoms): 285 s on 16 vCPUs (AMD EPYC).", "r²SCAN single point in our DFT code, 10 runs (218 atoms): 654 to 1,020 s each on 32 vCPUs (AMD EPYC).", "run in our DFT code that needed a larger machine (218 atoms): 798 s on 32 vCPUs (AMD EPYC).", "r²SCAN single point in our DFT code, 5 runs (218 to 436 atoms): 621 to 1,452 s each on 60 vCPUs (Intel Xeon).", "HSE06 single point in our DFT code, 8 runs (218 atoms): 255 to 494 s each on 60 vCPUs (AMD EPYC, Intel Xeon).", "r²SCAN single point in our DFT code, 8 runs (218 atoms): 244 to 415 s each on 16 vCPUs (AMD EPYC).", "r²SCAN relaxation in our DFT code, 4 runs (436 atoms): 819 to 1,366 s each on 60 vCPUs (Intel Xeon).", "r²SCAN band edges of a bulk crystal in our DFT code, 2 runs (4 atoms): 7 to 10 s each on 16 vCPUs (AMD EPYC).", "HSE06 band edges of a bulk crystal in our DFT code (4 atoms): 16 s on 16 vCPUs (AMD EPYC)."]}